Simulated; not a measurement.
{"formula": "SrVSi2O7", "space_group": "Cmcm", "property": "Bader charges", "method": {"name": "r²SCAN+U (U = 1 eV on V), with Bader's analysis of the density", "program": "our DFT code", "known_error": "In our tests on over 100 crystals, our DFT code's and VASP's mean charges of an element differed by 0.01 e in the median, and by about 0.3 e at most, in perchlorates, where our DFT code's match a calculation with all the electrons."}, "notes": ["Sites are numbered by element in the order of the structure's list, and are given only where an element's atoms differ by 0.05 e or more.", "A Bader charge is not an oxidation state: in a salt it's usually smaller, and in an alloy it also counts how the atoms share the space.", "Our own script averages the atoms' charges, and gives any maximum of the density on a bond between two like atoms of a non-metal or metalloid to those atoms.", "The remaining notes are on the crystal's structure and ground state.", "r²SCAN+U can choose the wrong magnetic order, or give one to a crystal that really has none.", "A U can give moments to a compound with one d electron that really has none, as it does the metal SrVO₃, and VO₂, whose ions really pair."], "structure": {"cell": {"a": 5.311, "b": 14.597, "c": 7.034}, "sites": [["Sr", "4c", 0, 0.2956, 0.25], ["V", "4c", 0, 0.6077, 0.25], ["Si", "8f", 0, 0.1086, 0.5237], ["O", "4a", 0, 0, 0], ["O", "4c", 0, 0.4976, 0.25], ["O", "4c", 0, 0.8617, 0.25], ["O", "16h", 0.2523, 0.1537, 0.062]], "relaxed_in": "r²SCAN+U (U = 1 eV on V)", "starting_structure": "a measured one from the Crystallography Open Database"}, "values": {"mean_charges_e": {"Sr": 1.69, "V": 2.15, "Si": 3.34, "O": -1.5}, "charges_of_unlike_sites_e": {"O1": -1.7, "O2": -0.92, "O3": -1.7, "O4": -1.55}, "mean_basin_volumes_Å3": {"Sr": 16.4, "V": 8.1, "Si": 2.7, "O": 15.2}}, "ground_state": {"method": "r²SCAN+U", "program": "our DFT code", "energy_above_hull_meV_per_atom": 0, "magnetic_order": "antiferromagnetic"}, "run_times": {"this_property": ["Our DFT code, r²SCAN+U single point with Bader charges (44 atoms, 72 k-points, spin-polarised): 35 s on 16 vCPUs (AMD EPYC)."]}}